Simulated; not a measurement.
{"formula": "Pt2AuZn7", "space_group": "P3m1", "property": "plasma frequency and Fermi velocity", "method": {"name": "r²SCAN", "program": "The DFT code and BoltzTraP2 26.3.1", "known_error": "In our tests on 28 metals, its plasma frequencies missed the measured ones by 13% in the median and were mostly too high, most of all in the magnets Fe and FeSn, at 1.7 and 2.6 times the measured."}, "notes": ["BoltzTraP2 interpolated the bands from 1087 irreducible k-points. The sums over the Fermi surface are at 300 K, without spin–orbit coupling. The plasma frequency is Drude's, unscreened. All electrons are taken to have one mean free path λ, which isn't calculated. Correlations that make electrons heavier are left out."], "values": {"plasma_frequency_eV": 6.8, "rms_fermi_velocity_1e5_m_per_s": 10.3, "resistivity_times_mean_free_path_1e-16_ohm_m2": 11.5, "lowest_plasma_frequency_eV": 5.77, "highest_plasma_frequency_eV": 7.26, "resistivity_times_mean_free_path_along_best_axis_1e-16_ohm_m2": 10.2, "resistivity_times_mean_free_path_along_worst_axis_1e-16_ohm_m2": 15.5}, "structure": {"cell": {"a": 4.277, "c": 10.272}, "sites": [["Pt", "1a", 0, 0, 0], ["Pt", "1b", "1/3", "2/3", 0.344], ["Au", "1c", "2/3", "1/3", 0.6653], ["Zn", "1a", 0, 0, 0.2411], ["Zn", "1a", 0, 0, 0.4923], ["Zn", "1a", 0, 0, 0.7578], ["Zn", "1b", "1/3", "2/3", 0.0866], ["Zn", "1b", "1/3", "2/3", 0.5971], ["Zn", "1c", "2/3", "1/3", 0.3777], ["Zn", "1c", "2/3", "1/3", 0.9276]], "relaxed_in": "r²SCAN", "starting_structure": "a calculated one from the Alexandria database"}, "ground_state": {"method": "r²SCAN", "program": "dft", "energy_above_hull_meV_per_atom": 89, "magnetic_order": "none"}, "notes_on_the_results": {"notes": ["The plasma frequency is 7.26 eV in the ab plane and 5.77 along c, with a root mean square of 6.80. On their own k-mesh, these sums have 0.27 states per eV and atom at the Fermi level.", "The resistivity times λ is 10.2 × 10⁻¹⁶ Ω m² in the ab plane and 15.5 along c, with a harmonic mean of 11.5."]}, "run_times": {"this_property": ["r²SCAN single point with band energies (10 atoms, 324 k-points, bands at 68 k-points): 73 s on 4 vCPUs (Intel Xeon).", "r²SCAN single point with band energies, 6 runs (10 atoms, 324 k-points): from 11 s (bands at 165 k-points) to 40 s (bands at 1,087 k-points) on 16 vCPUs (AMD EPYC), summing to 2.5 min.", "BoltzTraP2, band interpolation and Boltzmann transport, 4 runs (10 atoms, 6 bands): from 19 s (362 irreducible k-points) to 27 s (1,087 irreducible k-points) on 4 vCPUs (AMD EPYC), summing to 87 s.", "Together these used 51 vCPU-minutes."]}}